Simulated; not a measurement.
{"formula": "BaZrGe3O9", "space_group": "P-6c2", "property": "dielectric response", "method": {"name": "r²SCAN perturbation theory, at 0 K", "program": "dft", "known_error": "In our tests against measurements, in r²SCAN, electronic permittivities under 5, in transition metals' compounds, were typically 10% off (4 crystals), and static ones under 20 were 4% off (85, mostly measured at room temperature)."}, "notes": ["The indices and the reflectance, at normal incidence, hold well below the gap and above the vibrations, and the polarisability is by Clausius and Mossotti's relation. A single permittivity is a mean over directions, and the single index and the reflectance follow from the mean electronic permittivity. The principal indices are listed lowest first, and the birefringence is their spread.", "Tensors have x along a and y in the plane of a and b, and a Born tensor is that of the atom at its site's listed position, with a row for each direction of the field. An element's sites are numbered in the structure's order.", "The listed frequencies are harmonic, at Γ and transverse, with each degenerate set given once. Stability away from Γ wasn't calculated.", "The static permittivity is for a cell that keeps its shape, so it leaves out any part from a piezoelectric strain.", "The remaining notes are on the crystal's structure and ground state.", "The gap in r²SCAN is typically 20 to 30% too narrow, by our tests."], "values": {"static_permittivity": 10.4, "electronic_permittivity": 3.11, "ionic_permittivity": 7.3, "refractive_index": 1.76, "principal_refractive_indices": [1.753, 1.753, 1.781], "birefringence": 0.028, "reflectance_below_the_gap": 0.076, "electronic_polarisability_Å3_per_formula_unit": 21.6, "static_permittivity_tensor": [[9.77, 0, 0], [0, 9.77, 0], [0, 0, 11.7]], "electronic_permittivity_tensor": [[3.07, 0, 0], [0, 3.07, 0], [0, 0, 3.17]], "born_charges_e": [{"site": "Ba", "mean": 2.73, "tensor": [[2.96, 0, 0], [0, 2.96, 0], [0, 0, 2.28]]}, {"site": "Zr", "mean": 5.28, "tensor": [[4.94, 0, 0], [0, 4.94, 0], [0, 0, 5.95]]}, {"site": "Ge", "mean": 3.43, "tensor": [[2.93, -0.03, 0], [0.36, 3.89, 0], [0, 0, 3.46]]}, {"site": "O1", "mean": -1.82, "tensor": [[-1.43, 0.49, 0], [0.36, -2.91, 0], [0, 0, -1.13]]}, {"site": "O2", "mean": -2.14, "tensor": [[-1.74, -0.42, 0.84], [-0.42, -2.14, 0.52], [0.85, 0.66, -2.54]]}], "infrared_active_frequencies_cm-1": [56, 94, 108, 139, 175, 201, 232, 236, 272, 292, 303, 372, 388, 423, 539, 541, 740, 760, 778, 894, 896], "permittivity_that_each_adds": [1.14, 1.49, 0.29, 0.01, 0.14, 0.08, 0.07, 1.25, 0.44, 0.04, 0.79, 0.14, 0.36, 0.0, 0.05, 0.23, 0.41, 0.36, 0.0, 0.03, 0.0], "other_optical_frequencies_cm-1": [55, 64, 103, 108, 130, 136, 139, 154, 162, 171, 212, 221, 235, 245, 275, 320, 340, 376, 379, 398, 409, 413, 466, 480, 505, 506, 765, 788, 819, 822, 856, 896, 922], "highest_polar_longitudinal_frequency_cm-1": 915}, "measured": ["Measured: highest zone-centre phonon 908 cm⁻¹ (powder, Raman).", "Measured: static permittivity 9.45 (polycrystal, microwave resonance)."], "structure": {"cell": {"a": 6.947, "c": 10.492}, "sites": [["Ba", "2a", 0, 0, 0], ["Zr", "2c", "1/3", "2/3", 0], ["Ge", "6k", 0.4386, 0.0428, 0.25], ["O", "6k", 0.4021, 0.2772, 0.25], ["O", "12l", 0.0979, 0.4059, 0.1118]], "relaxed_in": "r²SCAN", "starting_structure": "a calculated one from the Open Quantum Materials Database"}, "ground_state": {"method": "r²SCAN", "program": "dft", "energy_above_hull_meV_per_atom": 12, "magnetic_order": "none"}, "notes_on_the_results": {"notes": ["Of the 7.30 that the ions add to the mean permittivity, 1.49 comes from the vibration at 94 cm⁻¹ (kinetic energy 74% Ba and 16% Ge), 1.25 from that at 236 cm⁻¹ (52% O and 48% Zr) and 1.14 from that at 56 cm⁻¹ (75% Ba and 10% O). The polar vibrations' mean frequency, weighted by what each adds and taken over inverse squares, is 109 cm⁻¹.", "The lowest optical vibration's kinetic energy is 82% Ba and 10% Ge, and the highest one's 86% O and 14% Ge."]}, "run_times": {"this_property": ["r²SCAN DFPT Γ-point phonons, permittivity and Born charges with their ground state (28 atoms, 48 k-points, further k-points of its own for the field's response): 2.9 min on 16 vCPUs (Intel Xeon)."]}}